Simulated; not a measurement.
{"material": "K(110) on Pd₂Si(0001) (Fe₂P structure)", "family": "metal films on silicides and a germanide", "design": {"metal": "K(110)", "substrate": "Pd2Si(0001)"}, "interface": "K(110) on Pd₂Si(0001) (Fe₂P structure)", "metal_structure": "bcc", "model": "A clean film on a clean face, at 0 K. It is strained to a common cell with at least six of its atoms to a layer, and never to a smaller one or a multiple of that, even where the two lattices match, so it usually meets the face at many different sites. The work of adhesion is the work to part them, or twice the metal's surface energy if that is less. The contact angle follows from it by the Young–Dupré equation.", "method": "r²SCAN+rVV10 with PAW at 450 eV, in the DFT code. The learned potential PET-MAD searched for the face's reconstruction and the film's placing, and DFT relaxed the lowest that it found, with the ceramic's lower half held and the film's outer layers rigid. There is no dipole correction. Each material's crystal and surface energy, and an insulator's band edges, were calculated once beforehand, and aren't among this design's timed runs.", "check_against_measurements": {"summary": "No measurement of wetting was found for these crystals, so the values are unchecked. On insulating oxides and halides, the same method's changes were 0.73 J/m² off, against 0.84 for predicting none.", "properties": {}}, "known_limit": "The work to part is the strained film's, while the metal's surface energy is the unstrained one. The contact angle, the cap on the work of adhesion and any interface energy therefore mix the two, and may be biased where the strain changes the film's area by over 5%, as it does in this cell. The size of that bias wasn't calculated.", "warnings": ["To fit the cell, the film is strained by over 7% in one direction, far more than a thick film would hold. The work to part is that strained film's, while the metal's surface energy, which sets the contact angle and caps the work of adhesion, is the unstrained one."], "caution": "Some of these results are doubtful; see the notes after them.", "work_of_adhesion_J_per_m2": 0.26, "work_to_part_J_per_m2": 1.23, "work_to_part_before_sides_relax_J_per_m2": 1.31, "work_to_part_by_PET_MAD_J_per_m2": 1.04, "given_back_as_sides_relax_J_per_m2": {"film": 0.05, "ceramic": 0.03}, "contact_angle_degrees": 0, "metal_surface_energy_J_per_m2": 0.13, "ceramic_surface_energy_mean_of_both_faces_J_per_m2": 1.91, "first_layer_above_highest_ceramic_atom_angstrom": 2.5, "first_layer_to_nearest_ceramic_atom": {"K–Pd": {"least_angstrom": 3.02, "mean_angstrom": 3.2, "film_atoms": 8, "film_atoms_near_the_least": 7, "near_means_within_angstrom": 0.35}, "K–Si": {"least_angstrom": 3.23, "mean_angstrom": 3.49, "film_atoms": 8, "film_atoms_near_the_least": 5, "near_means_within_angstrom": 0.35}}, "in_the_top_angstrom_of_a_cell_of_the_bare_face": "1 Si and 3 Pd", "area_angstrom2": 144.6, "film_principal_strains": [-0.0201, -0.0721], "angle_as_laid_between_film_shortest_in_plane_bond_and_face_shortest_repeat_degrees": 8.9, "k_mesh": [2, 2, 1], "crystals": ["Pd₂Si is indexed in P-62m, with a = 6.460 Å, c = 3.479 Å, as DFT relaxed it. It started from the Crystallography Open Database's entry 9017376, which PET-MAD relaxed first."], "structure_relaxed_by_PET_MAD": {"cell_angstrom": [[-9.69, 5.595, 0.0], [-6.46, -11.189, 0.0], [0.0, 0.0, 34.007]], "elements": ["Pd", "Pd", "Pd", "Pd", "Pd", "Pd", "Pd", "Pd", "Pd", "Pd", "Pd", "Pd", "Si", "Si", "Si", "Si", "Si", "Si", "Si", "Si", "Pd", "Pd", "Pd", "Pd", "Pd", "Pd", "Pd", "Pd", "Pd", "Pd", "Pd", "Pd", "Si", "Si", "Si", "Si", "Pd", "Pd", "Pd", "Pd", "Pd", "Pd", "Pd", "Pd", "Pd", "Pd", "Pd", "Pd", "Si", "Si", "Si", "Si", "Si", "Si", "Si", "Si", "Pd", "Pd", "Pd", "Pd", "Pd", "Pd", "Pd", "Pd", "Pd", "Pd", "Pd", "Pd", "Si", "Si", "Si", "Si", "Pd", "Pd", "Pd", "Pd", "Pd", "Pd", "Pd", "Pd", "Pd", "Pd", "Pd", "Pd", "Si", "Si", "Si", "Si", "Si", "Si", "Si", "Si", "Pd", "Pd", "Pd", "Pd", "Pd", "Pd", "Pd", "Pd", "Pd", "Pd", "Pd", "Pd", "Si", "Si", "Si", "Si", "K", "K", "K", "K", "K", "K", "K", "K", "K", "K", "K", "K", "K", "K", "K", "K", "K", "K", "K", "K", "K", "K", "K", "K", "K", "K", "K", "K", "K", "K", "K", "K"], "positions_angstrom": [[-5.007, -5.594, 5.5], [-11.467, -5.594, 5.5], [-1.777, 0.001, 5.5], [-8.237, 0.001, 5.5], [-8.803, -4.058, 5.502], [-5.573, -9.653, 5.502], [-5.573, 1.537, 5.502], [-2.343, -4.058, 5.502], [-5.574, -1.539, 5.5], [-12.034, -1.539, 5.5], [-8.804, -7.134, 5.5], [-8.804, 4.056, 5.5], [-9.691, -1.866, 5.772], [-6.461, -7.461, 5.772], [-6.461, 3.729, 5.772], [-3.231, -1.866, 5.772], [-6.462, -3.73, 5.774], [-12.923, -3.73, 5.774], [-3.232, 1.864, 5.774], [-9.692, 1.864, 5.774], [-7.177, -5.597, 7.216], [-13.637, -5.597, 7.216], [-3.946, -0.002, 7.216], [-10.407, -0.002, 7.216], [-7.719, -2.178, 7.216], [-4.488, -7.772, 7.216], [-10.949, -7.772, 7.216], [-1.258, -2.178, 7.216], [-4.489, -3.418, 7.217], [-10.95, -3.418, 7.217], [-7.719, -9.013, 7.217], [-7.719, 2.177, 7.217], [-3.231, -5.596, 7.144], [-9.691, -5.596, 7.144], [-0.001, -0.001, 7.144], [-6.461, -0.001, 7.144], [-4.94, -5.595, 8.963], [-11.4, -5.595, 8.963], [-1.71, 0.0, 8.963], [-8.17, 0.0, 8.963], [-8.835, -4.114, 8.963], [-5.605, -9.709, 8.963], [-5.605, 1.481, 8.963], [-2.375, -4.114, 8.963], [-5.605, -1.481, 8.963], [-12.066, -1.481, 8.963], [-8.835, -7.076, 8.963], [-8.835, 4.114, 8.963], [-9.69, -1.865, 8.963], [-6.46, -7.46, 8.963], [-6.46, 3.73, 8.963], [-3.23, -1.865, 8.963], [-6.46, -3.73, 8.963], [-12.92, -3.73, 8.963], [-3.23, 1.865, 8.963], [-9.69, 1.865, 8.963], [-7.176, -5.478, 10.726], [-13.592, -5.605, 10.731], [-3.924, 0.043, 10.683], [-10.331, 0.062, 10.714], [-7.76, -2.227, 10.691], [-4.342, -7.868, 10.767], [-10.999, -7.791, 10.685], [-1.188, -2.26, 10.727], [-4.477, -3.39, 10.677], [-11.062, -3.416, 10.738], [-7.699, -8.963, 10.678], [-7.88, 2.131, 10.786], [-3.131, -5.666, 10.742], [-9.724, -5.498, 10.741], [0.065, -0.035, 10.718], [-6.576, 0.018, 10.734], [-4.925, -5.619, 12.358], [-11.424, -5.657, 12.504], [-1.69, -0.006, 12.349], [-8.278, -0.145, 12.647], [-8.915, -3.968, 12.614], [-5.63, -9.689, 12.453], [-5.64, 1.509, 12.427], [-2.383, -4.128, 12.44], [-5.619, -1.464, 12.327], [-11.831, -1.478, 12.659], [-8.841, -7.05, 12.342], [-8.803, 4.109, 12.577], [-9.661, -1.844, 13.74], [-6.462, -7.468, 12.549], [-6.467, 3.741, 12.927], [-3.238, -1.884, 12.479], [-6.515, -3.741, 12.471], [-12.881, -3.702, 12.617], [-3.247, 1.857, 12.415], [-9.674, 1.856, 12.677], [-7.153, -5.635, 14.035], [-13.727, -5.447, 14.195], [-3.9, -0.042, 13.999], [-10.514, 0.342, 14.409], [-7.356, -2.252, 14.292], [-14.125, -2.126, 14.061], [-10.791, -7.883, 14.122], [-11.052, 3.479, 14.098], [-4.591, -3.423, 13.989], [-11.086, -3.681, 14.338], [-7.852, -9.001, 14.042], [-7.681, 2.054, 14.212], [-3.312, -5.524, 14.273], [-9.624, -5.712, 14.274], [-0.125, 0.08, 14.28], [-6.313, -0.026, 14.249], [-25.353, -2.003, 16.738], [-24.176, -5.742, 16.961], [-19.664, -8.494, 16.709], [-27.961, -7.327, 16.816], [-24.017, -9.879, 16.793], [-22.201, -14.019, 16.644], [-28.066, -11.719, 16.728], [-19.64, -4.213, 16.7], [-16.376, -5.129, 20.839], [-22.933, -2.895, 20.871], [-20.421, -6.499, 20.928], [-26.997, -4.282, 20.829], [-24.445, -7.934, 21.038], [-21.312, -11.241, 20.681], [-28.486, -9.345, 20.94], [-25.348, -12.656, 20.758], [-26.548, -1.893, 24.759], [-23.722, -5.39, 24.759], [-20.896, -8.886, 24.759], [-27.76, -6.788, 24.759], [-24.933, -10.285, 24.759], [-22.107, -13.782, 24.759], [-28.971, -11.684, 24.759], [-19.684, -3.991, 24.759], [-16.252, -5.04, 28.507], [-23.116, -2.942, 28.507], [-20.29, -6.439, 28.507], [-27.154, -4.341, 28.507], [-24.328, -7.837, 28.507], [-21.501, -11.334, 28.507], [-28.365, -9.236, 28.507], [-25.539, -12.733, 28.507]]}, "structure_relaxed_by_DFT": {"cell_angstrom": [[-9.69, 5.595, 0.0], [-6.46, -11.189, 0.0], [0.0, 0.0, 34.007]], "elements": ["Pd", "Pd", "Pd", "Pd", "Pd", "Pd", "Pd", "Pd", "Pd", "Pd", "Pd", "Pd", "Si", "Si", "Si", "Si", "Si", "Si", "Si", "Si", "Pd", "Pd", "Pd", "Pd", "Pd", "Pd", "Pd", "Pd", "Pd", "Pd", "Pd", "Pd", "Si", "Si", "Si", "Si", "Pd", "Pd", "Pd", "Pd", "Pd", "Pd", "Pd", "Pd", "Pd", "Pd", "Pd", "Pd", "Si", "Si", "Si", "Si", "Si", "Si", "Si", "Si", "Pd", "Pd", "Pd", "Pd", "Pd", "Pd", "Pd", "Pd", "Pd", "Pd", "Pd", "Pd", "Si", "Si", "Si", "Si", "Pd", "Pd", "Pd", "Pd", "Pd", "Pd", "Pd", "Pd", "Pd", "Pd", "Pd", "Pd", "Si", "Si", "Si", "Si", "Si", "Si", "Si", "Si", "Pd", "Pd", "Pd", "Pd", "Pd", "Pd", "Pd", "Pd", "Pd", "Pd", "Pd", "Pd", "Si", "Si", "Si", "Si", "K", "K", "K", "K", "K", "K", "K", "K", "K", "K", "K", "K", "K", "K", "K", "K", "K", "K", "K", "K", "K", "K", "K", "K", "K", "K", "K", "K", "K", "K", "K", "K"], "positions_angstrom": [[-5.007, -5.594, 5.5], [-11.467, -5.594, 5.5], [-1.777, 0.001, 5.5], [-8.237, 0.001, 5.5], [-8.803, -4.058, 5.502], [-5.573, -9.653, 5.502], [-5.573, 1.537, 5.502], [-2.343, -4.058, 5.502], [-5.574, -1.539, 5.5], [-12.034, -1.539, 5.5], [-8.804, -7.134, 5.5], [-8.804, 4.056, 5.5], [-9.691, -1.866, 5.772], [-6.461, -7.461, 5.772], [-6.461, 3.729, 5.772], [-3.231, -1.866, 5.772], [-6.462, -3.73, 5.774], [-12.923, -3.73, 5.774], [-3.232, 1.864, 5.774], [-9.692, 1.864, 5.774], [-7.177, -5.597, 7.216], [-13.637, -5.597, 7.216], [-3.946, -0.002, 7.216], [-10.407, -0.002, 7.216], [-7.719, -2.178, 7.216], [-4.488, -7.772, 7.216], [-10.949, -7.772, 7.216], [-1.258, -2.178, 7.216], [-4.489, -3.418, 7.217], [-10.95, -3.418, 7.217], [-7.719, -9.013, 7.217], [-7.719, 2.177, 7.217], [-3.231, -5.596, 7.144], [-9.691, -5.596, 7.144], [-0.001, -0.001, 7.144], [-6.461, -0.001, 7.144], [-4.94, -5.595, 8.963], [-11.4, -5.595, 8.963], [-1.71, 0.0, 8.963], [-8.17, 0.0, 8.963], [-8.835, -4.114, 8.963], [-5.605, -9.709, 8.963], [-5.605, 1.481, 8.963], [-2.375, -4.114, 8.963], [-5.605, -1.481, 8.963], [-12.066, -1.481, 8.963], [-8.835, -7.076, 8.963], [-8.835, 4.114, 8.963], [-9.69, -1.865, 8.963], [-6.46, -7.46, 8.963], [-6.46, 3.73, 8.963], [-3.23, -1.865, 8.963], [-6.46, -3.73, 8.963], [-12.92, -3.73, 8.963], [-3.23, 1.865, 8.963], [-9.69, 1.865, 8.963], [-7.164, -5.543, 10.686], [-13.606, -5.624, 10.71], [-3.919, 0.021, 10.66], [-10.354, 0.044, 10.703], [-7.768, -2.202, 10.693], [-4.396, -7.855, 10.714], [-10.993, -7.786, 10.68], [-1.217, -2.239, 10.699], [-4.494, -3.402, 10.667], [-11.042, -3.421, 10.71], [-7.712, -8.979, 10.666], [-7.804, 2.176, 10.726], [-3.175, -5.624, 10.707], [-9.727, -5.557, 10.707], [0.041, -0.025, 10.702], [-6.519, 0.012, 10.699], [-4.934, -5.623, 12.343], [-11.425, -5.628, 12.454], [-1.702, -0.005, 12.339], [-8.193, -0.022, 12.498], [-8.861, -4.082, 12.458], [-5.625, -9.688, 12.416], [-5.604, 1.485, 12.387], [-2.395, -4.097, 12.417], [-5.6, -1.472, 12.326], [-11.983, -1.469, 12.493], [-8.836, -7.071, 12.344], [-8.819, 4.111, 12.494], [-9.669, -1.853, 12.84], [-6.462, -7.472, 12.47], [-6.469, 3.73, 12.62], [-3.234, -1.875, 12.441], [-6.483, -3.744, 12.41], [-12.91, -3.722, 12.553], [-3.239, 1.856, 12.41], [-9.683, 1.882, 12.592], [-7.169, -5.656, 14.0], [-13.728, -5.504, 14.115], [-3.919, -0.059, 13.994], [-10.494, 0.154, 14.178], [-7.536, -2.179, 14.113], [-14.137, -2.123, 14.043], [-10.858, -7.801, 14.056], [-10.996, 3.496, 14.062], [-4.608, -3.454, 13.982], [-10.963, -3.562, 14.153], [-7.819, -9.043, 14.017], [-7.626, 2.108, 14.127], [-3.312, -5.527, 14.195], [-9.632, -5.676, 14.199], [-0.084, 0.067, 14.2], [-6.332, -0.017, 14.181], [-25.194, -1.94, 16.699], [-24.302, -5.726, 16.844], [-19.504, -8.415, 16.66], [-27.949, -7.328, 16.705], [-23.793, -9.864, 16.732], [-22.237, -14.041, 16.612], [-28.026, -11.503, 16.698], [-19.822, -4.085, 16.661], [-16.312, -5.13, 20.749], [-22.991, -2.95, 20.817], [-20.373, -6.496, 20.837], [-27.044, -4.345, 20.782], [-24.4, -7.915, 20.953], [-21.366, -11.334, 20.725], [-28.422, -9.324, 20.885], [-25.41, -12.707, 20.749], [-26.547, -1.907, 24.739], [-23.721, -5.404, 24.739], [-20.894, -8.901, 24.739], [-27.758, -6.803, 24.739], [-24.932, -10.3, 24.739], [-22.106, -13.796, 24.739], [-28.97, -11.698, 24.739], [-19.683, -4.005, 24.739], [-16.251, -5.054, 28.488], [-23.115, -2.956, 28.488], [-20.289, -6.453, 28.488], [-27.153, -4.355, 28.488], [-24.326, -7.852, 28.488], [-21.5, -11.348, 28.488], [-28.364, -9.25, 28.488], [-25.538, -12.747, 28.488]]}, "work_of_adhesion_is_capped": "The calculated work to part is larger than the metal's own work of cohesion, so the work of adhesion is the latter. The work to part is the interface's, and a margin of under about 0.1 J/m² doesn't settle which would break first.", "notes_on_the_results": {"warnings": ["The first layer's atoms have moved sideways against one another by 0.8 Å in rms, so that layer has turned or rearranged under the rest of the film, and the results are for that structure. In PET-MAD this placing takes 1.04 J/m² to part, against a median of 1.04 for all 16."]}, "run_times": ["search of a film's placings with PET-MAD (140 atoms): 164 s on 16 vCPUs (AMD EPYC).", "r²SCAN+rVV10 relaxation of a slab, 5 runs (32 to 140 atoms): 36 to 1,544 s each on 16 vCPUs (AMD EPYC, Intel Xeon)."]}